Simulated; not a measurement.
{"material": "Al₀.₆₂₅Ga₀.₃₇₅N/GaN on GaN(0001)", "family": "junctions of wurtzite nitrides and oxides", "design": {"substrate": "GaN", "face": "0001", "first": "Al0.625Ga0.375N", "second": "GaN"}, "junction": "Al₀.₆₂₅Ga₀.₃₇₅N/GaN on GaN(0001)", "substrate": "GaN", "face": "0001", "method": "VASP. Each layer is strained to the substrate's lattice and relaxed in r²SCAN+rVV10. Its band edges are HSE06's, plus the shift that spin–orbit coupling gives the valence edge in r²SCAN. A superlattice of the two, relaxed in r²SCAN, lines them up. An alloy's conduction edge is the centre of its lowest unfolded valley.", "check_against_measurements": {"summary": "Against ten measured wurtzite junctions, all with GaN or ZnO as one side, changes in the barrier for holes were worse than predicting none. That comes from ScAlN on GaN, which missed a second-hand value (Jin et al., 2020, as quoted by Lonergan et al., 2026) by 0.79 eV. Our DFT code gives the same barrier within 0.01, and the cause is unchecked. Scandium was left out of these rules after that was seen. The other nine missed by 0.07 on average, where their measured barriers average only 0.11 and none is over 0.25, so they miss the bar too. Of four barriers for electrons, two came out at about half the measured value, and one at over twice it. Larger barriers are unchecked, and the gaps weren't scored.", "properties": {"barrier for electrons": {"bar": "missed, with only four measured junctions against the six needed, which were 0.18 eV off on barriers that average 0.33", "least_change_taken_as_resolved": "0.35 eV"}, "barrier for holes": {"bar": "missed, with an error in a change of 0.25 eV, or 0.09 without one junction with scandium, where predicting no change has 0.17 and the bar is half of that", "least_change_taken_as_resolved": "0.35 eV"}}, "failed": {"barrier for holes, counting one junction with scandium, which was then left out of the family": "an error in a change of 0.25 eV, against a bar of 0.09 and 0.17 for predicting no change"}}, "limits": "The atoms are at rest and the interfaces abrupt. Each layer is taken as coherent and uniform, whether or not it could be grown so. This method's gaps are mostly too small, by up to about 0.3 eV in cubic III–V compounds, 0.5 in cubic II–VI ones and 0.9 in ZnO, so it can close a narrow gap that is really open. On this polar face the layers' polarisation gives them fields. The barriers are the steps at the interfaces, without those. An alloy's small cell can split its top valence bands without any strain, which lifts its valence edge. The small cell also mixes the valleys, so the conduction edge can lie 0.3 eV above the cell's lowest level, and is then uncertain by about 0.1. The line-up is the mean over two cuts of the alloy's cell, of which the first is shown.", "definition": "A barrier is the step in energy that a carrier meets in passing from the first layer into the second, as the mean of the superlattice's two interfaces. For electrons it is the second layer's conduction edge less the first's, and for holes the first layer's valence edge less the second's.", "barriers_eV": {"HSE06": {"electrons": -0.726, "holes": -0.36}, "HSE06 with spin–orbit coupling": {"electrons": -0.726, "holes": -0.362}}, "alignment_as_calculated": "of type I, with both carriers in the second layer", "fields_along_0001_in_the_superlattices_layers_MV_per_cm": [3.1, -2.9], "first_layer": {"material": "Al0.625Ga0.375N", "cell": "one special quasirandom structure of 32 atoms", "unstrained_a_by_Vegards_law_A": 3.132, "mean_strain_in_plane_percent": 1.6, "strain_along_growth_axis_percent": -0.67, "mean_tensile_stress_in_plane_GPa": 7.4, "mean_bond_lengths_A": {"Al–N": 1.909, "Ga–N": 1.958}, "band_gap_eV": {"HSE06": 4.31, "HSE06 with spin–orbit coupling": 4.31}, "HSE06_valleys_above_conduction_edge_eV": {"Γ": [0.0], "U": [1.48, 1.5, 1.48], "K": [2.02], "M": [2.07, 2.17, 2.07]}, "r2SCAN_splitting_of_top_two_valence_bands_by_strain_and_the_cells_low_symmetry_eV": 0.2, "structure_before_relaxing": {"cell_A": [[6.364, 0.0, 0.0], [-3.182, 5.511, 0.0], [0.0, 0.0, 10.002]], "symbols": ["Al", "N", "Al", "N", "Al", "N", "Ga", "N", "Al", "N", "Ga", "N", "Ga", "N", "Al", "N", "Al", "N", "Al", "N", "Al", "N", "Ga", "N", "Al", "N", "Ga", "N", "Ga", "N", "Al", "N"], "positions_A": [[0.0, 1.837, 1.25], [0.0, 1.837, 3.126], [1.591, 0.919, 3.751], [1.591, 0.919, 0.625], [0.0, 1.837, 6.252], [0.0, 1.837, 8.127], [1.591, 0.919, 8.752], [1.591, 0.919, 5.626], [-1.591, 4.593, 1.25], [-1.591, 4.593, 3.126], [0.0, 3.674, 3.751], [0.0, 3.674, 0.625], [-1.591, 4.593, 6.252], [-1.591, 4.593, 8.127], [0.0, 3.674, 8.752], [0.0, 3.674, 5.626], [3.182, 1.837, 1.25], [3.182, 1.837, 3.126], [4.773, 0.919, 3.751], [4.773, 0.919, 0.625], [3.182, 1.837, 6.252], [3.182, 1.837, 8.127], [4.773, 0.919, 8.752], [4.773, 0.919, 5.626], [1.591, 4.593, 1.25], [1.591, 4.593, 3.126], [3.182, 3.674, 3.751], [3.182, 3.674, 0.625], [1.591, 4.593, 6.252], [1.591, 4.593, 8.127], [3.182, 3.674, 8.752], [3.182, 3.674, 5.626]]}, "structure_after_relaxing": {"cell_A": [[6.364, 0.0, 0.0], [-3.182, 5.511, 0.0], [0.0, 0.0, 10.031]], "symbols": ["Al", "N", "Al", "N", "Al", "N", "Ga", "N", "Al", "N", "Ga", "N", "Ga", "N", "Al", "N", "Al", "N", "Al", "N", "Al", "N", "Ga", "N", "Al", "N", "Ga", "N", "Ga", "N", "Al", "N"], "positions_A": [[0.0, 1.837, 1.245], [0.0, 1.796, 3.141], [1.591, 0.921, 3.728], [1.591, 0.924, 0.697], [-0.0, 1.832, 6.235], [-0.0, 1.876, 8.135], [1.591, 0.928, 8.77], [1.591, 0.957, 5.64], [-1.591, 4.59, 1.218], [-1.591, 4.634, 3.114], [-0.0, 3.675, 3.722], [0.0, 3.665, 0.653], [-1.591, 4.598, 6.261], [-1.591, 4.555, 8.224], [0.0, 3.667, 8.777], [0.0, 3.638, 5.671], [3.182, 1.837, 1.245], [3.182, 1.796, 3.141], [4.773, 0.921, 3.727], [4.773, 0.924, 0.697], [3.182, 1.832, 6.235], [3.182, 1.876, 8.135], [4.773, 0.928, 8.77], [4.773, 0.957, 5.64], [1.591, 4.59, 1.218], [1.591, 4.634, 3.114], [3.182, 3.675, 3.722], [3.182, 3.665, 0.653], [1.591, 4.598, 6.261], [1.591, 4.555, 8.224], [3.182, 3.667, 8.777], [3.182, 3.638, 5.671]]}}, "second_layer": {"material": "GaN", "cell": "four atoms", "unstrained_a_by_Vegards_law_A": 3.182, "mean_strain_in_plane_percent": 0.0, "strain_along_growth_axis_percent": -0.0, "mean_tensile_stress_in_plane_GPa": 0.0, "mean_bond_lengths_A": {"Ga–N": 1.947}, "band_gap_eV": {"HSE06": 3.224, "HSE06 with spin–orbit coupling": 3.223}, "HSE06_valleys_above_conduction_edge_eV": {"Γ": [-0.0], "U": [2.18, 2.18, 2.18], "K": [3.11], "M": [3.15, 3.15, 3.15]}, "r2SCAN_splitting_of_top_two_valence_bands_eV": 0.004, "structure_before_relaxing": {"cell_A": [[3.182, 0.0, 0.0], [-1.591, 2.756, 0.0], [0.0, 0.0, 5.181]], "symbols": ["Ga", "N", "Ga", "N"], "positions_A": [[0.0, 1.837, 1.295], [0.0, 1.837, 3.238], [1.591, 0.919, 3.886], [1.591, 0.919, 0.648]]}, "structure_after_relaxing": {"cell_A": [[3.182, 0.0, 0.0], [-1.591, 2.756, 0.0], [0.0, 0.0, 5.181]], "symbols": ["Ga", "N", "Ga", "N"], "positions_A": [[0.0, 1.837, 1.291], [0.0, 1.837, 3.243], [1.591, 0.919, 3.881], [1.591, 0.919, 0.652]]}}, "superlattice_before_relaxing": {"cell_A": [[6.364, 0.0, 0.0], [-3.182, 5.511, 0.0], [0.0, 0.0, 30.589]], "symbols": ["Al", "N", "Al", "N", "Al", "N", "Ga", "N", "Al", "N", "Ga", "N", "Ga", "N", "Al", "N", "Al", "N", "Al", "N", "Al", "N", "Ga", "N", "Al", "N", "Ga", "N", "Ga", "N", "Al", "N", "Al", "N", "Al", "N", "Al", "N", "Ga", "N", "Al", "N", "Al", "N", "Al", "N", "Ga", "N", "Ga", "N", "Ga", "N", "Ga", "N", "Ga", "N", "Ga", "N", "Ga", "N", "Ga", "N", "Ga", "N", "Ga", "N", "Ga", "N", "Ga", "N", "Ga", "N", "Ga", "N", "Ga", "N", "Ga", "N", "Ga", "N", "Ga", "N", "Ga", "N", "Ga", "N", "Ga", "N", "Ga", "N", "Ga", "N", "Ga", "N", "Ga", "N"], "positions_A": [[0.0, 1.837, 1.245], [0.0, 1.796, 3.141], [1.591, 0.921, 3.728], [1.591, 0.924, 0.697], [0.0, 1.832, 6.235], [-0.0, 1.876, 8.135], [1.591, 0.928, 8.77], [1.591, 0.957, 5.64], [-1.591, 4.59, 1.218], [-1.591, 4.634, 3.114], [-0.0, 3.675, 3.722], [0.0, 3.665, 0.653], [-1.591, 4.598, 6.261], [-1.591, 4.555, 8.224], [0.0, 3.667, 8.777], [0.0, 3.638, 5.671], [3.182, 1.837, 1.245], [3.182, 1.796, 3.141], [4.773, 0.921, 3.727], [4.773, 0.924, 0.697], [3.182, 1.832, 6.235], [3.182, 1.876, 8.135], [4.773, 0.928, 8.77], [4.773, 0.957, 5.64], [1.591, 4.59, 1.218], [1.591, 4.634, 3.114], [3.182, 3.675, 3.722], [3.182, 3.665, 0.653], [1.591, 4.598, 6.261], [1.591, 4.555, 8.224], [3.182, 3.667, 8.777], [3.182, 3.638, 5.671], [0.0, 1.837, 11.276], [0.0, 1.796, 13.172], [1.591, 0.921, 13.758], [1.591, 0.924, 10.727], [-1.591, 4.59, 11.249], [-1.591, 4.634, 13.144], [-0.0, 3.675, 13.753], [0.0, 3.665, 10.684], [3.182, 1.837, 11.276], [3.182, 1.796, 13.172], [4.773, 0.921, 13.758], [4.773, 0.924, 10.727], [1.591, 4.59, 11.249], [1.591, 4.634, 13.144], [3.182, 3.675, 13.753], [3.182, 3.665, 10.684], [0.0, 1.837, 16.337], [-0.0, 1.837, 18.289], [1.591, 0.919, 18.927], [1.591, 0.919, 15.698], [0.0, 1.837, 21.518], [-0.0, 1.837, 23.47], [1.591, 0.919, 24.108], [1.591, 0.919, 20.879], [0.0, 1.837, 26.698], [-0.0, 1.837, 28.65], [1.591, 0.919, 29.289], [1.591, 0.919, 26.06], [-1.591, 4.593, 16.337], [-1.591, 4.593, 18.289], [-0.0, 3.674, 18.927], [0.0, 3.674, 15.698], [-1.591, 4.593, 21.518], [-1.591, 4.593, 23.47], [-0.0, 3.674, 24.108], [0.0, 3.674, 20.879], [-1.591, 4.593, 26.698], [-1.591, 4.593, 28.65], [-0.0, 3.674, 29.289], [0.0, 3.674, 26.06], [3.182, 1.837, 16.337], [3.182, 1.837, 18.289], [4.773, 0.919, 18.927], [4.773, 0.919, 15.698], [3.182, 1.837, 21.518], [3.182, 1.837, 23.47], [4.773, 0.919, 24.108], [4.773, 0.919, 20.879], [3.182, 1.837, 26.698], [3.182, 1.837, 28.65], [4.773, 0.919, 29.289], [4.773, 0.919, 26.06], [1.591, 4.593, 16.337], [1.591, 4.593, 18.289], [3.182, 3.674, 18.927], [3.182, 3.674, 15.698], [1.591, 4.593, 21.518], [1.591, 4.593, 23.47], [3.182, 3.674, 24.108], [3.182, 3.674, 20.879], [1.591, 4.593, 26.698], [1.591, 4.593, 28.65], [3.182, 3.674, 29.289], [3.182, 3.674, 26.06]]}, "superlattice_after_relaxing": {"cell_A": [[6.364, 0.0, 0.0], [-3.182, 5.511, 0.0], [0.0, 0.0, 30.589]], "symbols": ["Al", "N", "Al", "N", "Al", "N", "Ga", "N", "Al", "N", "Ga", "N", "Ga", "N", "Al", "N", "Al", "N", "Al", "N", "Al", "N", "Ga", "N", "Al", "N", "Ga", "N", "Ga", "N", "Al", "N", "Al", "N", "Al", "N", "Al", "N", "Ga", "N", "Al", "N", "Al", "N", "Al", "N", "Ga", "N", "Ga", "N", "Ga", "N", "Ga", "N", "Ga", "N", "Ga", "N", "Ga", "N", "Ga", "N", "Ga", "N", "Ga", "N", "Ga", "N", "Ga", "N", "Ga", "N", "Ga", "N", "Ga", "N", "Ga", "N", "Ga", "N", "Ga", "N", "Ga", "N", "Ga", "N", "Ga", "N", "Ga", "N", "Ga", "N", "Ga", "N", "Ga", "N"], "positions_A": [[-0.0, 1.831, 1.23], [-0.0, 1.792, 3.125], [1.591, 0.922, 3.728], [1.591, 0.92, 0.664], [-0.0, 1.833, 6.239], [-0.0, 1.876, 8.135], [1.591, 0.928, 8.778], [1.591, 0.958, 5.635], [-1.591, 4.597, 1.224], [-1.591, 4.637, 3.111], [-0.0, 3.672, 3.719], [-0.0, 3.671, 0.674], [-1.591, 4.598, 6.263], [-1.591, 4.555, 8.222], [-0.0, 3.666, 8.783], [-0.0, 3.637, 5.665], [3.182, 1.831, 1.23], [3.182, 1.792, 3.125], [4.773, 0.922, 3.728], [4.773, 0.92, 0.664], [3.182, 1.833, 6.239], [3.182, 1.876, 8.135], [4.773, 0.928, 8.778], [4.773, 0.958, 5.635], [1.591, 4.597, 1.224], [1.591, 4.637, 3.111], [3.182, 3.672, 3.719], [3.182, 3.671, 0.674], [1.591, 4.598, 6.263], [1.591, 4.555, 8.222], [3.182, 3.666, 8.783], [3.182, 3.637, 5.665], [-0.0, 1.839, 11.286], [-0.0, 1.799, 13.177], [1.591, 0.919, 13.762], [1.591, 0.924, 10.732], [-1.591, 4.588, 11.258], [-1.591, 4.631, 13.147], [-0.0, 3.676, 13.773], [-0.0, 3.666, 10.684], [3.182, 1.839, 11.286], [3.182, 1.799, 13.177], [4.773, 0.919, 13.762], [4.773, 0.924, 10.732], [1.591, 4.588, 11.258], [1.591, 4.631, 13.147], [3.182, 3.676, 13.773], [3.182, 3.666, 10.684], [0.0, 1.829, 16.323], [0.0, 1.834, 18.285], [1.591, 0.92, 18.925], [1.591, 0.919, 15.661], [0.0, 1.838, 21.514], [0.0, 1.837, 23.474], [1.591, 0.918, 24.104], [1.591, 0.919, 20.883], [0.0, 1.837, 26.696], [0.0, 1.837, 28.655], [1.591, 0.919, 29.29], [1.591, 0.917, 26.065], [-1.591, 4.602, 16.335], [-1.591, 4.597, 18.292], [0.0, 3.673, 18.917], [-0.0, 3.676, 15.722], [-1.591, 4.592, 21.511], [-1.591, 4.592, 23.471], [0.0, 3.674, 24.104], [0.0, 3.673, 20.878], [-1.591, 4.591, 26.698], [-1.591, 4.591, 28.659], [0.0, 3.672, 29.296], [0.0, 3.674, 26.065], [3.182, 1.829, 16.323], [3.182, 1.834, 18.285], [4.773, 0.92, 18.925], [4.773, 0.919, 15.661], [3.182, 1.838, 21.514], [3.182, 1.837, 23.474], [4.773, 0.918, 24.104], [4.773, 0.919, 20.883], [3.182, 1.837, 26.696], [3.182, 1.837, 28.655], [4.773, 0.919, 29.29], [4.773, 0.917, 26.065], [1.591, 4.602, 16.335], [1.591, 4.597, 18.292], [3.182, 3.673, 18.917], [3.182, 3.676, 15.722], [1.591, 4.592, 21.511], [1.591, 4.592, 23.471], [3.182, 3.674, 24.104], [3.182, 3.673, 20.878], [1.591, 4.591, 26.698], [1.591, 4.591, 28.659], [3.182, 3.672, 29.296], [3.182, 3.674, 26.065]]}, "run_times": ["r²SCAN+rVV10 relaxation of a strained layer in VASP, 2 runs (4 to 32 atoms): 84 to 1,132 s each on 16 vCPUs (Intel Xeon).", "r²SCAN and HSE06 levels of a strained layer in VASP, 2 runs (4 to 32 atoms): 319 to 1,688 s each on 16 vCPUs (AMD EPYC).", "r²SCAN levels of a strained layer, without and with spin–orbit coupling, in VASP, 2 runs (4 to 32 atoms): 88 to 682 s each on 16 vCPUs (AMD EPYC, Intel Xeon).", "r²SCAN relaxation of the superlattice in VASP, 2 runs (96 atoms): 1,525 to 2,591 s each on 60 vCPUs (Intel Xeon)."]}